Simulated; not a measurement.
{"property": "migration barrier of a dopant or an impurity", "host": "TiO2", "host_structure": "anatase", "guest": "Cu", "defect": "interstitial Cu", "charge": 2, "unpaired_electrons": 1, "choice_of_charge": "A rough first look in r²SCAN tried the charges +2, +1 and 0, and set aside 0, for which it had no lowest form that held its carriers. This one was taken as the lowest of the rest over part of the gap. It needn't be the stable one at a given Fermi level.", "definition": "The highest point of the lowest path that was found on which the guest can travel without end in at least one direction, counted from the defect's lowest form (a form is a relaxed local minimum), at a fixed charge and spin. As for diffusion in equilibrium, the path needn't pass through that form, though a guest that starts there has to get out of it first. The guest may take a host atom's site while that atom stays beside it (within 3.3 Å for the lowest form, unless the path has a lower one, and about 4.7 Å on the way, or 0.3 Å more in the larger cell). It leaves out the energy to form the defect, and any trapping at others.", "method": "Plane-wave PAW DFT in our DFT code, on the host's r²SCAN lattice, with the supercell fixed and all atoms free. Forms were relaxed from many starts and joined by climbing-image elastic bands, in r²SCAN at 420 eV, in 96 sites with one mean-value k-point. The search then went on from its low forms and hops in 216 sites with one mean-value k-point. In all it took 41 relaxations and 13 bands in r²SCAN. r²SCAN's barrier is from single points on the deciding structures, at 520 eV with 2×2×2 k-points. HSE06's adds to each of those the change from r²SCAN to HSE06 in the 96-site cell, where both relaxed the forms and the bands. HSE06 had no search of its own. The number of unpaired electrons was held, and a path on which it changes could be lower. A charged cell has a uniform background, and no correction, which would nearly cancel in a barrier. There is no zero-point, thermal, spin–orbit or added dispersion term.", "known_errors": "Against measured barriers of interstitials, r²SCAN missed 13 in covalent semiconductors, mostly silicon, by 0.11 eV on average (at worst 0.75 too low); 5 of H, Li and He in TiO₂, SnO₂ and In₂O₃ by 0.42 eV on average (at worst 1.15 too low); and 10 loosely measured ones, most in nitrides, by 0.43 eV on average (at worst 1.15 too low). HSE06 did about as well. None was of a halogen or in HfO₂, ZrO₂ or Al₂O₃, and a measured barrier can include trapping or be along a harder direction. The search can miss a lower form or path. A second one, with other random starts and twice the effort, moved 3 of 97 barriers by over 0.1 eV. VASP, on the same structures, came within 0.02 eV of 18 r²SCAN barriers of closed-shell defects in hosts with a gap, on average, and 0.11 at worst.", "migration_barrier_eV": {"r2SCAN": 0.91, "HSE06": 0.96}, "r2SCAN_barrier_is_for_travel": "in all three dimensions", "directions": {"about": "These are r²SCAN's as relaxed, and those by extent count from form A. Directions and planes are in the conventional cell, and stand for their equivalents, which together may span more dimensions than one path does. All but the lowest had a lighter search, and so are upper bounds.", "r2SCAN_barriers_by_extent_of_travel_eV": {"in all three dimensions": 0.91}}, "path": {"about": "Structures and energies here are r²SCAN's as relaxed, before the final single points, and energies count from form A. A letter stands for all of a form's copies by symmetry, and a hop may be taken either way. Up to five of the lowest forms are listed, with those on the path. Other atoms than those named may lie well off their sites.", "forms": {"A": {"r2SCAN_energy_eV": 0.0, "is": "Cu between the sites. Nearest to the guest are 4 O at 1.90 Å."}, "B": {"r2SCAN_energy_eV": 0.91, "is": "Cu between the sites. Nearest to the guest are 5 O at 1.87 to 2.21 Å."}}, "hops": [{"hop": 1, "between": ["A", "A"], "largest_moves": "Cu by 3.0 Å", "r2SCAN_energies_along_it_eV": [0.0, 0.2, 0.76, 0.91, 0.81, 0.28, 0.0], "is_the_highest": true, "its_moments_or_occupations_change_on_the_way": true}], "a_sequence_of_hops_that_repeats": [1], "at_the_highest_saddle": "Nearest to the guest are 6 O at 1.87 to 2.33 Å."}, "r2SCAN_as_relaxed_by_sites_in_the_supercell_eV": {"96": 0.9, "216": 0.91, "96, for the larger cell's form and saddle": 0.9}, "structures": {"about": "The cells are the host's r²SCAN ones. The atoms are those within 4.5 Å of the guest, in Å from it, as r²SCAN relaxed them. The saddle needn't lie beside the lowest form.", "space_group": "I4_1/amd (141)", "conventional_cell_ang": [[3.778, 0.0, 0.0], [0.0, 3.778, 0.0], [0.0, 0.0, 9.583]], "supercell_ang": [[0.0, 11.334, -9.583], [-11.334, 0.0, -9.583], [-11.334, 0.0, 9.583]], "lowest_form": ["Cu 0.00 0.00 0.00", "O 0.00 -1.87 -0.34", "O 0.00 1.87 -0.34", "O 1.87 0.00 0.34", "O -1.87 0.00 0.34", "O 0.00 0.00 2.76", "O 0.00 0.00 -2.76", "Ti -2.00 -2.00 0.00", "Ti 2.00 -2.00 0.00", "Ti 2.00 2.00 0.00", "Ti -2.00 2.00 0.00", "Ti -1.93 0.00 2.43", "Ti 1.93 0.00 2.43", "Ti 0.00 -1.93 -2.43", "Ti 0.00 1.93 -2.43", "O -1.93 -1.89 1.97", "O 1.89 -1.93 -1.97", "O 1.89 1.93 -1.97", "O 1.93 -1.89 1.97", "O -1.93 1.89 1.97", "O 1.93 1.89 1.97", "O -1.89 1.93 -1.97", "O -1.89 -1.93 -1.97", "O -3.81 -1.90 -0.40", "O -1.90 -3.81 0.40", "O 3.81 -1.90 -0.40", "O 1.90 -3.81 0.40", "O 3.81 1.90 -0.40", "O -3.81 1.90 -0.40", "O -1.90 3.81 0.40", "O 1.90 3.81 0.40"], "highest_saddle": ["Cu 0.00 0.00 0.00", "O 0.00 1.05 -1.54", "O -0.02 -0.93 1.62", "O -1.72 -0.83 -0.71", "O 1.70 0.97 0.79", "O 1.89 -0.88 -0.76", "O -1.92 1.02 0.85", "Ti 2.04 -0.96 1.31", "Ti -2.05 1.11 -1.21", "Ti 2.05 1.08 -1.25", "Ti -2.06 -0.93 1.34", "O 0.01 -2.77 -1.55", "O -0.02 2.91 1.64", "O 1.95 -2.77 0.84", "O -1.99 -2.76 0.84", "Ti -1.88 -2.78 -1.15", "Ti 1.91 -2.76 -1.17", "O 1.97 2.89 -0.75", "O -1.95 2.91 -0.75", "Ti 1.86 2.90 1.24", "Ti -1.92 2.89 1.26", "Ti -0.01 1.02 -3.56", "Ti 0.00 -0.89 3.64", "O -1.92 1.05 -3.13", "O 1.91 1.04 -3.15", "O 1.91 -0.90 3.23", "O -1.93 -0.89 3.24", "O -0.01 -0.87 -3.93", "O -0.01 1.01 4.02", "O 3.82 -0.81 1.65", "O -3.84 0.95 -1.55", "O 3.84 0.99 -1.56", "O -3.86 -0.85 1.66", "Ti 0.00 -2.78 -3.54"]}, "warnings_in_any_run_including_those_set_aside": {"cutoff_below_recommended": "The cutoff of 420 eV is below the recommended 500 eV.", "lost_moment": "An atom or the cell lost its initial magnetic moment.", "changed_spin": "The magnetic moment of an atom or the cell changed by 0.3 Bohr magnetons between two SCF runs.", "changed_orbitals": "An atom's p, d or f electrons moved to other orbitals or atoms between two SCF runs.", "neb_electronic_states": "The barrier may be based on energies from two different electronic states.", "barrier_in_doubt": "The path is highest at an end point, so it has no barrier, to the accuracy of force_tolerance."}, "run_times": ["a first look at one charge, with several r²SCAN relaxations side by side, in our DFT code (97 atoms): 577 s on 16 vCPUs (AMD EPYC).", "a stretch of the search, which is many r²SCAN relaxations and elastic bands, in our DFT code, 2 runs (97 to 217 atoms): 3,641 to 3,891 s each on 16 vCPUs (AMD EPYC).", "r²SCAN single point, in our DFT code, 2 runs (97 atoms): 28 to 43 s each on 16 vCPUs (AMD EPYC).", "r²SCAN single point, at the higher cutoff and on the finer mesh, in our DFT code, 2 runs (217 atoms): 528 to 565 s each on 16 vCPUs (AMD EPYC).", "relaxations in r²SCAN and then in HSE06, in our DFT code (97 atoms): 295 s on 16 vCPUs (AMD EPYC).", "elastic bands in r²SCAN and then in HSE06, with their ends' relaxations, in our DFT code (97 atoms): 1,433 s on 16 vCPUs (AMD EPYC).", "HSE06 single point, in our DFT code (97 atoms): 230 s on 16 vCPUs (AMD EPYC)."]}